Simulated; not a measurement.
{"formula": "Cs3NiH5", "space_group": "P4/mbm", "property": "refractive index and optical absorption", "method": {"name": "r²SCAN by independent particles, moved to HSE06's gap, without excitons, local fields, phonons or spin–orbit coupling", "program": "dft", "known_error": "In our tests on 54 crystals with direct gaps over 1.2 eV, it missed the refractive index measured below the gap by 3% on average, while Abbe numbers were about a quarter too high, and absorption near the edge was often only half the measured."}, "notes": ["The onsets share the error of HSE06's gap. In our tests on eight compounds of Cr, Fe, Co or Ni without moments, HSE06's gap was always wider than the measured one, by 0.5 to 2.3 eV, about as much as it lay above plain r²SCAN's.", "The remaining notes are on the crystal's structure and ground state.", "The gap in r²SCAN is typically 20 to 30% too narrow, by our tests."], "values": {"refractive_index_at_long_wavelengths": 1.76, "electronic_permittivity": 3.11, "refractive_index_at_589_nm": 1.83, "refractive_index_at_589_nm_by_polarisation": {"across c": 1.83, "along c": 1.82}, "birefringence_at_long_wavelengths": 0.009, "birefringence_at_589_nm": 0.004, "abbe_number": 15, "onset_of_direct_absorption_at_1_per_μm_eV": 3.33, "onset_above_band_gap_eV": 0.2, "onset_of_direct_absorption_at_10_per_μm_eV": 3.59, "direct_absorption_at_589_nm_per_μm": 0, "efficiency_of_an_ideal_solar_cell_0.5_μm_thick_by_direct_absorption_percent": 1.9}, "structure": {"cell": {"a": 8.05, "c": 6.176}, "sites": [["Cs", "2a", 0, 0, 0], ["Cs", "4h", 0.1817, 0.6817, 0.5], ["Ni", "2d", 0, 0.5, 0], ["H", "2b", 0, 0, 0.5], ["H", "8k", 0.4042, 0.9042, 0.1739]], "relaxed_in": "r²SCAN", "starting_structure": "a guess, made by putting other elements into a known structure and scaling its cell"}, "ground_state": {"method": "r²SCAN", "program": "dft", "energy_above_hull_meV_per_atom": 13, "magnetic_order": "none"}, "notes_on_the_results": {"notes": ["Every transition is moved up by 1.36 eV, which makes the least direct gap 3.33 eV, as in HSE06. The band gap in HSE06 is 3.13 eV, and without phonons nothing is absorbed between the two.", "The transition across r²SCAN's least direct gap, at M, is weak: its Kane energy 2|p|²/m is 0.35 eV, as a mean over polarisations (0.52 across c and 0.00 along c). Several states lie at each end, and the Kane energy is summed over those at one end. No transition at that point up to 3.0 eV higher has a mean Kane energy of 1 eV.", "Some polarisation reaches 1 per μm at 3.33 eV, and at 3.60 eV all of them do, a spread of 0.27 eV. By axis, it is first reached at 3.33 eV across c and 3.60 eV along c.", "Up to 10 eV, the mean ε₂, smoothed by 0.1 eV, has 5 peaks, of which the lowest in energy and the most prominent are 1.7 at 3.7 eV, 4.9 at 6.1 eV, 2.0 at 7.4 eV and 2.7 at 8.8 eV.", "Sunlight (AM1.5G) offers 1.2 mA/cm² above the band gap of 3.13 eV, of which a film 500 nm thick on a mirror, with no reflection at its front, absorbs 0.7 by direct transitions. With only the radiative loss of a perfect absorber with that gap, a film's efficiency would be 1.9%."]}, "run_times": {"this_property": ["HSE06 single point with band energies (18 atoms, 36 k-points, bands at 6 k-points): 30 s on 16 vCPUs (Intel Xeon).", "r²SCAN single point with independent-particle optics (18 atoms, 48 k-points, 12-point k-mesh for the optics, 135 bands, k·p interpolation between the k-points): 42 s on 4 vCPUs (Intel Xeon).", "r²SCAN single point with independent-particle optics (18 atoms, 48 k-points, 1 k-point for the optics, 41 empty bands): 27 s on 4 vCPUs (Intel Xeon).", "Together these used 13 vCPU-minutes."]}}